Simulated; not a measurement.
{"formula": "BiCuW2O8", "space_group": "P-1", "property": "doping limits", "method": {"name": "r²SCAN supercells of the charged native defects, at one k-point, corrected for their size, and set against HSE06's band edges", "program": "VASP 6.6.1, with our DFT code for the band edges and the permittivity, and pydefect 0.10.1 for the correction", "known_error": "Where two crystals' limits differed by 0.75 eV or more, the one with the lower value had reached the higher measured carrier density in 26 of 26 p-type pairs, mostly against three oxides, and 36 of 47 n-type ones, and in wide gaps the limits can be too hopeful by 0.7 eV or more."}, "notes": ["A limit is the Fermi level at which the first of these native defects costs nothing, and says nothing of whether a dopant dissolves or is shallow.", "The remaining notes are on the crystal's structure and ground state.", "A measured crystal that otherwise matches it is reported with a distortion to a lower symmetry, which the calculated one lacks.", "r²SCAN binds monovalent Cu in oxides too weakly against divalent Cu and the metal, by about 0.1 eV for each Cu atom in our test against measurement. So it makes Cu₂O unstable against CuO and Cu, though the real one is stable.", "r²SCAN puts Cu's and Ag's filled d levels too high, so such a compound's gap is typically 0.8 to 1.5 eV too narrow, and can close.", "With spin–orbit coupling a gap in r²SCAN is usually too narrow, so it needn't be nearer the real one than the gap without."], "values": {"host_band_gap_eV": 2.35, "p_type_limit_above_valence_band_eV": null, "n_type_limit_below_conduction_band_eV": null, "growth_for_these_limits": "the only one that competing phases leave"}, "structure": {"cell": {"a": 5.01, "b": 6.052, "c": 6.161, "alpha": 109.45, "beta": 92.08, "gamma": 112.49}, "sites": [["Bi", "1a", 0, 0, 0], ["Cu", "1f", 0.5, 0, 0.5], ["W", "2i", 0.2443, 0.4767, 0.6667], ["O", "2i", 0.003, 0.254, 0.7759], ["O", "2i", 0.032, 0.6899, 0.6623], ["O", "2i", 0.4608, 0.2968, 0.5227], ["O", "2i", 0.4965, 0.7255, 0.9244]], "relaxed_in": "r²SCAN", "starting_structure": "a measured one from the Crystallography Open Database"}, "ground_state": {"method": "r²SCAN", "program": "our DFT code", "energy_above_hull_meV_per_atom": 28, "magnetic_order": "none"}, "notes_on_the_results": {"notes": ["The limits are from vacancies of Bi, Cu, W and O; interstitial Bi, Cu, W and O; the antisites O on Cu, O on Bi, O on W, Cu on O, Bi on O, Bi on Cu, W on O, W on Cu, W on Bi, Cu on Bi, Cu on W and Bi on W. Of the sites of O, only three were calculated. Net charges are in brackets, with any spin. With its electrons paired, each is taken at its usual charges, or, if it has none, at growing charges of both signs, up to one that is too great for it, and beyond 4 only as far as its ions' full charges lead. Unpaired electrons are tried where one of those states has a level for them. A listed state needn't be the defect's stable one anywhere in the gap, and at a high charge may include carriers that the host traps beside it. The supercell has 60 atoms, and its images lie 9.5 Å apart. There, at one mean-value k-point, away from Γ, VASP relaxed 168 defect structures with PBEsol, and then, with r²SCAN, each defect's best at each charge that it held. A relaxation stops, often at its first step in the second functional, once it is predicted to gain under 4 meV more in the first or 8 meV in the second, and that gain is counted. One that runs out of steps may have up to 50 meV left. The size correction (after Kumagai and Oba) uses a static permittivity of 20 to 78 by axis.", "Aligned by the mean electrostatic potential, HSE06's valence-band top lies 0.72 eV below r²SCAN's, and its conduction-band bottom 0.33 eV above r²SCAN's, whose gap is 1.29 eV with the supercell's settings. These values leave out spin–orbit coupling, which narrows the ground state's gap by 0.41 eV. The chemical potentials are bounded by the crystal's competing phases, calculated in our DFT code with r²SCAN at 0 K, and by O₂ at 1000 K and 1 bar, with free energies from CODATA and the NIST-JANAF tables. Any lower form of its own formula is ignored. These energies put the crystal 28 meV per atom above its competing phases of other formulas, which is within the functional's error, so it is taken as level with them, which narrows the chemical potentials' range or fixes them.", "p-type limit: not settled, since the whole cell rearranged around interstitial Bi (5+), W on O (8+), W on Cu (5+) and one form of W on Bi (3+), which might pin first. The structures that did settle put it at 0.21 eV or more, counted from the valence-band top into the gap. With the Fermi level at that value, Bi on Cu (2+) costs nothing. This is with chemical potentials, counted from the elements at 0 K, of −1.39 eV for Bi, 0.00 eV for Cu, −4.63 eV for W and −1.54 eV for O, in equilibrium with elemental Cu, solid CuO from the Materials Project, solid WO₃ from the Materials Project and solid Bi₂W₂O₉ from the Materials Project.", "In that growth, with the Fermi level at the valence-band top, the formation energies, in the order in which the donors would pin it, are −0.42 eV for Bi on Cu (2+), 0.01 eV for interstitial Cu (+), 0.63 eV for Bi on O (5+), 0.81 eV for W on Bi (3+), 1.71 eV for interstitial W (6+), 1.02 eV for Cu on O (3+), 1.13 eV for interstitial Bi (3+), 0.87 eV for the O vacancy (2+), 3.52 eV for W on O (6+), 1.64 eV for W on Bi (2+, spin 1/2), 1.66 eV for interstitial Bi (2+, spin 1/2), 4.26 eV for W on O (5+, spin 1/2), 2.58 eV for Bi on O (3+), 2.04 eV for Cu on O (2+, spin 1/2), 4.59 eV for W on O (4+), 1.23 eV for Bi on Cu (+, spin 1/2), 5.25 eV for W on O (3+, spin 1/2), 3.89 eV for Bi on O (2+, spin 1/2), 1.97 eV for the O vacancy (+, spin 1/2), 2.62 eV for Cu on O (+), 6.18 eV for W on O (2+), 4.88 eV for Bi on O (+) and 7.43 eV for W on O (+, spin 1/2). For Bi on O (4+) there is only a rough estimate from PBEsol, by which it would pin the Fermi level later. Bi on Cu (2+) has 5 O at 2.22 to 2.40 Å, where Cu had 2 O at 1.84 Å, and lies 1.0 Å off the site.", "n-type limit: not settled, since the whole cell rearranged around O on Cu (3−), which might pin first. The structures that did settle put it at 1.54 eV or more, counted from the conduction-band bottom into the gap. With the Fermi level at that value, the Cu vacancy (−) costs nothing. This is in the same growth.", "In that growth, with the Fermi level at the conduction-band bottom, the formation energies, in the order in which the acceptors would pin it, are −1.54 eV for the Cu vacancy (−), −3.94 eV for the Bi vacancy (3−), −2.58 eV for Cu on Bi (2−), −3.64 eV for Bi on W (3−), −4.57 eV for Cu on W (4−, spin 1/2), −5.47 eV for Cu on W (5−), −6.17 eV for the W vacancy (6−), −5.11 eV for the W vacancy (5−, spin 1/2), −1.85 eV for interstitial O (2−), −5.94 eV for O on W (7−, spin 1/2), −6.72 eV for O on W (8−), −4.11 eV for O on W (6−), −3.28 eV for O on W (5−, spin 1/2), −1.39 eV for O on W (4−), 2.08 eV for Cu on O (3−), 2.67 eV for Cu on O (2−, spin 1/2), 1.49 eV for O on Cu (−), 6.30 eV for W on O (4−), 4.35 eV for Bi on O (2−, spin 1/2), 6.81 eV for W on O (3−, spin 1/2), 3.35 eV for Cu on O (−), 7.24 eV for W on O (2−), 4.81 eV for Bi on O (−) and 8.10 eV for W on O (−, spin 1/2). For O on Bi (3−), O on Bi (5−) and Bi on O (3−) there is only a rough estimate from PBEsol, by which each would pin the Fermi level later. Around the Cu vacancy (−), its 2 nearest O (at first 1.84 Å away) move about 0.05 Å outwards.", "Interstitial W (5+), O on Cu (+), O on Bi (+), O on W (2+), O on W (+), Bi on Cu (4+), Bi on Cu (3+), interstitial O (−), O on Bi (−), O on W (2−), Cu on Bi (−), Bi on W (−) and Bi on W (2−) are left out, since each doesn't hold that charge here, and takes electrons from the valence band or from distant atoms. Whether a defect holds a charge was tested only in PBEsol or r²SCAN, so a state that is left out might be held with the Fermi level between r²SCAN's band edge and HSE06's.", "The remaining notes are on the crystal's structure and ground state.", "The crystal's relaxation began in space group P1 with 12 atoms in the primitive cell, and ended within 0.03 Å of the higher symmetry of space group P-1."]}, "run_times": {"this_property": ["Our DFT code, r²SCAN single point (12 atoms, 64 k-points): 11 s on 4 vCPUs (AMD EPYC).", "Our DFT code, r²SCAN single point (12 atoms, 240 k-points): 10 s on 16 vCPUs (AMD EPYC).", "Our DFT code, HSE06 single point with band energies (12 atoms, 120 k-points, bands at 5 k-points): 4.8 min on 16 vCPUs (AMD EPYC).", "Our DFT code, r²SCAN single point with band energies (12 atoms, 120 k-points, bands at 4 k-points): 25 s on 4 vCPUs (AMD EPYC).", "Our DFT code, r²SCAN DFPT Γ-point phonons, permittivity and Born charges with their ground state (12 atoms, 150 k-points, further k-points of its own for the field's response): 81 s on 16 vCPUs (AMD EPYC).", "pydefect, finite-size charge corrections, 216 runs: 1 to 5 s each on 4 vCPUs, summing to 9.6 min.", "Its runs, timed or not, include those on the perfect crystal, and any on an element, but not those behind its hull of competing phases."]}}